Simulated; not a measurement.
{"formula": "MgCd7O8", "space_group": "P3m1", "property": "point defect", "of": {"defect": "Pr on Cd's site", "site": ["Cd", "3d", 0.5026, 0.4974, 0.9916]}, "method": {"name": "HSE06 supercell at one k-point, with the atoms held where r²SCAN left them after a search in PBEsol, and corrected for its size, with the 4f electrons of Pr held in the core, as many as Pr³⁺ has", "program": "VASP 6.6.1, with our DFT code for the band gap and the permittivities, and pydefect 0.10.1 for the correction", "known_error": "This sort of defect wasn't checked systematically, but donors' levels deeper than 0.1 eV were 0.3 eV from measured ones on average, and anion vacancies' 0.5 eV; any level at which the 4f shell of Pr gains or loses an electron is missing, and so is any charge that needs one."}, "notes": ["Charges from +1 to −1 were calculated, in a supercell of 96 atoms whose images lie 11.2 Å apart. There, at one mean-value k-point, away from Γ, VASP relaxed twelve defect structures with PBEsol, and then, with r²SCAN, the best at each charge that the defect held. A relaxation stops, often at its first step in the second functional, once it is predicted to gain under 4 meV more in the first or 8 meV in the second, and that gain is counted. One that runs out of steps may have up to 50 meV left. The size correction (after Kumagai and Oba) uses a static permittivity of 9.7 to 11.0 by axis, from our DFT code's perturbation theory with r²SCAN. That functional gives this crystal a direct gap of only 0.51 eV, so the permittivity is a rough one, from a coarse k-mesh that avoids the points of high symmetry. Of three sites it is on the one that is lowest at a charge of +1, by 0.02 and 0.10 eV in PBEsol. Its other charges were started only there, and on another site its levels may differ.", "Only the nearest neighbours are listed, so longer bonds may be left out.", "A shallow level's depth isn't the hybrid's own, since the model takes its mass and permittivity from the study in r²SCAN.", "The remaining notes are on the crystal's structure and ground state.", "The gap of an oxide of Zn, Cd, In or tetravalent Sn in r²SCAN is often half the real one."], "caution": "Some of these results are doubtful; see the notes after them.", "values": {"host_band_gap_eV": 1.46, "stable_charges": [1, 0], "transition_levels": [{"charges": "+1/0", "above_valence_band_eV": 1.44, "below_conduction_band_eV": 0.02, "kind": "shallow donor"}]}, "structure": {"cell": {"a": 7.184, "c": 5.597}, "sites": [["Mg", "1a", 0, 0, 0], ["Cd", "1b", "1/3", "2/3", 0.4919], ["Cd", "3d", 0.5026, 0.4974, 0.9916], ["Cd", "3d", 0.8376, 0.1624, 0.498], ["O", "1a", 0, 0, 0.3512], ["O", "1b", "1/3", "2/3", 0.8873], ["O", "3d", 0.5019, 0.4981, 0.3877], ["O", "3d", 0.8464, 0.1536, 0.8947]], "relaxed_in": "r²SCAN", "starting_structure": "a calculated one, made by putting other elements into a structure from the Materials Project or the Crystallography Open Database and relaxing it with the learned potential PET-OMat"}, "ground_state": {"method": "r²SCAN", "program": "our DFT code", "energy_above_hull_meV_per_atom": 89, "magnetic_order": "none"}, "notes_on_the_results": {"notes": ["VASP then ran HSE06 on two of the defect's structures and on the perfect cell, with the atoms held. Those are the states that were stable in r²SCAN or might become so, and the hybrid hasn't tested any other charge. The valence-band top is the perfect cell's highest level, moved by r²SCAN's step from its k-point to the true top, and the gap of 1.5 eV is HSE06's by our DFT code.", "As the Fermi level rises through the gap, the defect's charge goes from +1 to 0. (+1/0) is shallow: no deeper state of its electron was found, and a hydrogen-like model with a calculated band mass of 0.15 free-electron masses binds it by roughly 0.02 eV. No negative state was found to be stable in the gap.", "Counting from the valence-band top, the study from r²SCAN's energies, in the same gap, has (+1/0) shallow, about 0.02 eV from the conduction-band bottom by a hydrogen-like model.", "At a charge of +1, it has 4 O at 2.24 to 2.30 Å, where Cd had 4 O at 2.19 to 2.22 Å.", "In HSE06 some of the charge is in a band at a charge of 0, so that state is left out.", "The 4f electrons of Pr are held in the core, so any band edge, level or trapping that they would bring is left out. At a charge of −1 the extra electrons spread widely from each of the search's usual starting structures that settled in PBEsol, whose conduction band lies too low. So four distorted starting structures were relaxed again at a k-point where that band lies 0.93 eV higher. None gave a settled structure with those electrons localised in the gap. A DX centre isn't ruled out.", "These further numbers aren't settled. A state at a charge of 0 isn't counted, since some of the charge is in a band. If it is counted, then by HSE06's own states, at +1 and 0, (+1/0) lies 0.44 eV inside the conduction band. The energy of so spread an electron depends on the cell. At its one k-point, the perfect crystal's lowest empty level lies 0.68 eV above the conduction-band bottom, and the electron gains up to 0.09 eV by exchange with itself."]}, "run_times": {"this_property": ["Our DFT code, r²SCAN single point (16 atoms, 48 k-points): 10 s on 4 vCPUs (Intel Xeon).", "Our DFT code, HSE06 single point (16 atoms, 80 k-points): 66 s on 16 vCPUs (AMD EPYC).", "Our DFT code, r²SCAN single point with band energies (16 atoms, 96 k-points, bands at 4 k-points): 20 s on 4 vCPUs (AMD EPYC).", "Our DFT code, r²SCAN DFPT permittivity and Born charges with their ground state (16 atoms, 36 k-points): 3.5 min on 16 vCPUs (AMD EPYC).", "Our DFT code, r²SCAN DFPT Γ-point phonons with their ground state (16 atoms, 36 k-points): 27 min on 16 vCPUs (AMD EPYC).", "pydefect, finite-size charge corrections, 12 runs: 2 to 3 s each on 4 vCPUs, summing to 32 s.", "Its runs, timed or not, include those on the perfect crystal, and the semilocal search for the defect's structures."]}}